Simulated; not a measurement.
{"formula": "Ba2VO(PO4)2", "space_group": "C2/c", "property": "core-level binding energy in X-ray photoemission", "of": {"line": "P 2p3/2"}, "method": {"name": "HSE06 without the valence electrons' spin–orbit coupling, with a core electron taken out of one atom in a supercell of 84 atoms, and the valence electrons relaxed (ΔSCF)", "program": "dft", "known_error": "In our tests without moments, this calculation in HSE06 missed 25 measured lines of B to Ti by 0.45 eV on average, mostly on the low side."}, "notes": ["The spins were started in the crystal's ferromagnetic order, but without its U.", "Counted from the valence band's top, an energy tells as much of that top as of the atom's charge, and a spectrum that is counted from the Fermi level would lie higher.", "The energies are the calculation's own, with no measured line to set their scale. In the supercell, the DFT code's search for a lower state of the electrons was off. Satellites, vibrations and surfaces are left out.", "The remaining notes are on the crystal's structure and ground state.", "A measured crystal that otherwise matches it is reported with a distortion to a lower symmetry, which the calculated one lacks.", "r²SCAN+U can choose the wrong magnetic order, or give one to a crystal that really has none.", "A U can give moments to a compound with one d electron that really has none, as it does the metal SrVO₃, and VO₂, whose ions really pair."], "caution": "The crystal's structure or ground state is in some doubt; see the notes after the results.", "structure": {"cell": {"a": 17.633, "b": 5.483, "c": 9.453, "beta": 110.28}, "sites": [["Ba", "8f", 0.1628, 0.0183, 0.3271], ["V", "4e", 0, 0.5655, 0.25], ["P", "8f", 0.1306, 0.4687, 0.5743], ["O", "4e", 0, 0.8626, 0.25], ["O", "8f", 0.0557, 0.4008, 0.4351], ["O", "8f", 0.1037, 0.4867, 0.7149], ["O", "8f", 0.1693, 0.2901, 0.0581], ["O", "8f", 0.1909, 0.2571, 0.6016]], "relaxed_in": "r²SCAN+U (U = 1 eV on V)", "starting_structure": "a measured one from the Crystallography Open Database"}, "values": {"binding_energy_from_the_valence_band_top_eV": 130.79, "counted_from": "the valence band's top"}, "ground_state": {"method": "r²SCAN+U", "program": "dft", "energy_above_hull_meV_per_atom": 0, "magnetic_order": "ferromagnetic", "kind_of_order_is_decided_in_this_method": false}, "notes_on_the_results": {"notes": ["The same calculation in plain r²SCAN gives 134.18 eV. Part of that difference is the core's own, and alike in all of the element's crystals.", "The hole leaves the supercell charged. The DFT code adds 0.60 eV for its periodic images, with the electrons' permittivity of 3.0 to 3.2 that it gives in PBEsol+U.", "The remaining notes are on the crystal's structure and ground state.", "The crystal's relaxation began in space group C2 with 28 atoms in the primitive cell, and ended within 0.03 Å of the higher symmetry of space group C2/c.", "The magnetic order is undecided, since the lowest states are too close to rank with confidence."]}, "run_times": {"this_property": ["HSE06 single point (28 atoms, 9 k-points, spin-polarised): 2.9 min on 16 vCPUs (AMD EPYC).", "PBEsol+U DFPT permittivity and Born charges with their ground state (28 atoms, 48 k-points, further k-points of its own for the field's response, spin-polarised): 81 s on 16 vCPUs (AMD EPYC).", "pydefect, image-charge correction: 1 s on 4 vCPUs (Intel Xeon).", "HSE06 ΔSCF core-level binding energy from a ground state and a core-hole run (84 atoms, 3 k-points, spin-polarised): 24 min on 32 vCPUs (AMD EPYC).", "r²SCAN+U single point (28 atoms, 9 k-points, spin-polarised): 21 s on 4 vCPUs (AMD EPYC).", "r²SCAN single point (28 atoms, 9 k-points, spin-polarised): 35 s on 4 vCPUs (AMD EPYC).", "r²SCAN ΔSCF core-level binding energy from a ground state and a core-hole run (84 atoms, 3 k-points, spin-polarised): 2.1 min on 16 vCPUs (AMD EPYC).", "Together these used 15 vCPU-hours."]}}